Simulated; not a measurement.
{"formula": "Y2MgCoC", "space_group": "P4/mmm", "property": "optical response and colour of a metal", "method": {"name": "r²SCAN", "program": "dft", "known_error": "In our tests on 21 metals, its reflectance near 633 nm missed the measured one by 4 percentage points in the median, but by 19 to 28 in copper, TiN and AuAl₂, and in an earlier test by 38 in VN."}, "notes": ["The spectrum is that of independent particles, without local fields or spin–orbit coupling. The free electrons' damping isn't calculated, but taken as 0.1 eV. The transitions between bands are smeared by 0.1 eV, and their lifetimes, which would smooth peaks and dips, are left out.", "A reflectance is a flat surface's at normal incidence, and the colour is that of its mirror reflection in daylight. They and ε are means over polarisations. The film is free-standing and has that mean ε, and the sunlight is AM1.5G. The sphere is far smaller than the wavelength, and a value for a range is a mean over photon energy.", "These are the figures of the magnetic order that is given, and can change much with that order. The plasma energy and colour can be far off if the moments are false.", "The lowest plasmon is taken as the first energy at which ε₁ rises through zero with an ε₂ under 2, or under 5 if that zero is sharp. The strongest peak of energy loss can lie far higher. Over 8 eV ε₁ often grazes zero, so the plasmon can be many eV wide, and another zero could have counted. Its energy hasn't been tested against measurement.", "The remaining notes are on the crystal's structure and ground state.", "r²SCAN puts the magnetic metals Cr, Fe and Co too low in energy beside many of their compounds, so one that has been made can seem unstable, most of all where that element is among its competing phases.", "r²SCAN can give a metal moments that are too large, or that the real one lacks, and can choose the wrong order."], "values": {"unscreened_plasma_energy_of_free_electrons_eV": 2.67, "least_unscreened_plasma_energy_over_polarisations_eV": 2.53, "polarisation_of_plasmon_and_onset": "none, as they are those of the mean ε", "lowest_plasmon_eV": 13.91, "interband_onset_eV": null, "reflectance_percent": {"450 nm": 50, "550 nm": 48, "633 nm": 50, "650 nm": 50}, "permittivity_at_633_nm": {"ε1": -2.0, "ε2": 17}, "interband_ε2": {"0.5 eV": 57, "0.75 eV": 35, "1 eV": 21, "1.25 eV": 18, "1.5 eV": 19, "2 eV": 15, "3 eV": 12, "5 eV": 5.0}, "plasmonic_quality_−ε1/ε2_at_633_nm": 0.12, "colour_CIELAB": {"L*": 75, "a*": 1, "b*": -2, "C*": 2}, "sunlight_absorbed_by_an_opaque_piece_percent": 48, "daylight_through_a_10_nm_film_percent": 30, "width_of_hyperbolic_range_eV": 0.0, "absorption_of_a_small_sphere_in_water_um2_per_um3": {"400 to 700 nm": 16, "700 to 1350 nm": 7.2}, "mean_interband_ε2_from_800_to_2500_nm": 27}, "structure": {"cell": {"a": 5.089, "c": 3.687}, "sites": [["Y", "2e", 0, 0.5, 0.5], ["Mg", "1a", 0, 0, 0], ["Co", "1c", 0.5, 0.5, 0], ["C", "1d", 0.5, 0.5, 0.5]], "relaxed_in": "r²SCAN", "starting_structure": "a calculated one from the Alexandria database"}, "ground_state": {"method": "r²SCAN", "program": "dft", "energy_above_hull_meV_per_atom": 65, "magnetic_order": "antiferromagnetic"}, "notes_on_the_results": {"notes": ["The free electrons' plasma energy is 2.67 eV (2.7 across c and 2.5 along c). The mean ε₁ first rises through zero at 1.15 eV, but with an ε₂ of 19 that is too damped to count as a plasmon. The lowest zero that is sharp, or has little loss, is the plasmon at 13.91 eV. By axis, the lowest plasmons are: none under 8 eV (a zero at 1.09 eV is too damped) across c and 5.66 eV (a zero at 0.32 eV is too damped) along c.", "Up to 8 eV, the mean ε₂ of the transitions between bands has a local peak of 4.7 at 6.3 eV. It is already over 1 at 0.3 eV, the lowest energy that is looked at, so no onset is given. A clear window, in which it stays under 1 just above the plasmon, is looked for only where the plasmon lies under 5 eV.", "At 633 nm, by axis, ε is 3.4 + 12i across c and −13 + 28i along c. Depending on the polarisation, it reflects 40% across c and 68% along c, a contrast of 28 points.", "The absorption of a small sphere of it in water has no strong, clear peak between 0.5 and 5 eV, but rises to 87 μm² per μm³ by 5 eV. The sphere's plasmon needs ε₁ near −3.5 and a small ε₂.", "From 1.78 eV to 3.24 eV, ε₁ is negative for one polarisation and positive for another, and that is the widest of several such stretches. But to count as hyperbolic it has to be larger in size than ε₂ in both, and no such range is 0.05 eV wide. Within that stretch it comes nearest at 2.15 eV, where ε is 5.9 + 12i across c and −8.9 + 18i along c."]}, "run_times": {"this_property": ["r²SCAN single point with independent-particle optics (10 atoms, 490 k-points, 245-point k-mesh for the optics, 140 bands, k·p interpolation between the k-points, spin-polarised): 45 s on 16 vCPUs (AMD EPYC)."]}}